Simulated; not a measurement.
{"formula": "CuAg6Au5", "space_group": "Immm", "property": "plasma frequency and Fermi velocity", "method": {"name": "r²SCAN", "program": "The DFT code and BoltzTraP2 26.3.1", "known_error": "In our tests on 28 metals, its plasma frequencies missed the measured ones by 13% in the median and were mostly too high, most of all in the magnets Fe and FeSn, at 1.7 and 2.6 times the measured."}, "notes": ["BoltzTraP2 interpolated the bands from 9837 irreducible k-points. The sums over the Fermi surface are at 300 K, without spin–orbit coupling. The plasma frequency is Drude's, unscreened. All electrons are taken to have one mean free path λ, which isn't calculated. Correlations that make electrons heavier are left out."], "structure": {"cell": {"a": 4.041, "b": 8.254, "c": 12.181}, "sites": [["Cu", "2a", 0, 0, 0], ["Ag", "4h", 0, 0.2531, 0.5], ["Ag", "8l", 0, 0.2471, 0.165], ["Au", "2d", 0.5, 0, 0.5], ["Au", "4i", 0, 0, 0.3315], ["Au", "4j", 0.5, 0, 0.1587]], "relaxed_in": "r²SCAN", "starting_structure": "a calculated one from the Alexandria database"}, "values": {"plasma_frequency_eV": 7.98, "rms_fermi_velocity_1e5_m_per_s": 12.6, "resistivity_times_mean_free_path_1e-16_ohm_m2": 10.1, "lowest_plasma_frequency_eV": 7.73, "highest_plasma_frequency_eV": 8.32, "resistivity_times_mean_free_path_along_best_axis_1e-16_ohm_m2": 9.26, "resistivity_times_mean_free_path_along_worst_axis_1e-16_ohm_m2": 10.8}, "ground_state": {"method": "r²SCAN", "program": "dft", "energy_above_hull_meV_per_atom": 25, "magnetic_order": "none"}, "notes_on_the_results": {"notes": ["The plasma frequency is 8.32 eV along c, 7.87 along a and 7.73 along b, with a root mean square of 7.98. On their own k-mesh, these sums have 0.26 states per eV and atom at the Fermi level.", "The resistivity times λ is 9.26 × 10⁻¹⁶ Ω m² along c, 10.2 along a and 10.8 along b, with a harmonic mean of 10.1."]}, "run_times": {"this_property": ["r²SCAN single point with band energies, 29 runs (12 atoms, 288 k-points): from 12 s (bands at 188 k-points) to 1.9 min (bands at 703 k-points) on 16 vCPUs, summing to 25 min.", "BoltzTraP2, band interpolation and Boltzmann transport, 4 runs (12 atoms, 7 bands): from 17 s (188 irreducible k-points) to 26 s (1,272 irreducible k-points) on 4 vCPUs (AMD EPYC), summing to 78 s.", "BoltzTraP2, band interpolation and Boltzmann transport, 2 runs (12 atoms, 7 bands): 44 s (3,449 irreducible k-points) and 5.5 min (9,837 irreducible k-points) on 32 vCPUs.", "Together these used 10 vCPU-hours."]}}